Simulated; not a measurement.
{"formula": "Ca4Cu3Ga", "space_group": "Pmm2", "property": "optical response and colour of a metal", "method": {"name": "r²SCAN", "program": "dft", "known_error": "In our tests on 21 metals, its reflectance near 633 nm missed the measured one by 4 percentage points in the median, but by 19 to 28 in copper, TiN and AuAl₂, and in an earlier test by 38 in VN."}, "notes": ["The spectrum is that of independent particles, without local fields or spin–orbit coupling. The free electrons' damping isn't calculated, but taken as 0.1 eV. The transitions between bands are smeared by 0.1 eV, and their lifetimes, which would smooth peaks and dips, are left out.", "A reflectance is a flat surface's at normal incidence, and the colour is that of its mirror reflection in daylight. They and ε are means over polarisations. The film is free-standing and has that mean ε, and the sunlight is AM1.5G. The sphere is far smaller than the wavelength, and a value for a range is a mean over photon energy.", "r²SCAN puts the filled d bands of Cu too high, so any transitions from them begin too low, in a true metal by some tenths of an eV.", "The lowest plasmon is taken as the first energy at which ε₁ rises through zero with an ε₂ under 2, or under 5 if that zero is sharp. The strongest peak of energy loss can lie far higher. Over 8 eV ε₁ often grazes zero, so the plasmon can be many eV wide, and another zero could have counted. Its energy hasn't been tested against measurement."], "values": {"unscreened_plasma_energy_of_free_electrons_eV": 3.86, "least_unscreened_plasma_energy_over_polarisations_eV": 2.87, "polarisation_of_plasmon_and_onset": "along b", "lowest_plasmon_eV": 10.59, "interband_onset_eV": null, "reflectance_percent": {"450 nm": 55, "550 nm": 66, "633 nm": 68, "650 nm": 69}, "permittivity_at_633_nm": {"ε1": -9.0, "ε2": 8.6}, "interband_ε2": {"0.5 eV": 91, "0.75 eV": 43, "1 eV": 22, "1.25 eV": 17, "1.5 eV": 14, "2 eV": 8.2, "3 eV": 4.5, "5 eV": 3.2}, "plasmonic_quality_−ε1/ε2_at_633_nm": 1.0, "colour_CIELAB": {"L*": 84, "a*": -3, "b*": 9, "C*": 9}, "sunlight_absorbed_by_an_opaque_piece_percent": 31, "daylight_through_a_10_nm_film_percent": 44, "width_of_hyperbolic_range_eV": 0.0, "absorption_of_a_small_sphere_in_water_um2_per_um3": {"400 to 700 nm": 40, "700 to 1350 nm": 5.5}, "mean_interband_ε2_from_800_to_2500_nm": 31}, "structure": {"cell": {"a": 4.229, "b": 4.24, "c": 10.876}, "sites": [["Ca", "1a", 0, 0, 0], ["Ca", "1b", 0, 0.5, 0.2931], ["Ca", "1c", 0.5, 0, 0.5049], ["Ca", "1d", 0.5, 0.5, 0.784], ["Cu", "1a", 0, 0, 0.6997], ["Cu", "1b", 0, 0.5, 0.5886], ["Cu", "1c", 0.5, 0, 0.2036], ["Ga", "1d", 0.5, 0.5, 0.0858]], "relaxed_in": "r²SCAN", "starting_structure": "a calculated one from the Alexandria database"}, "ground_state": {"method": "r²SCAN", "program": "dft", "energy_above_hull_meV_per_atom": 28, "magnetic_order": "none"}, "notes_on_the_results": {"notes": ["The free electrons' plasma energy is 3.86 eV (3.9 along a, 4.6 along b and 2.9 along c). The plasmon is given for light polarised along b, where the crystal conducts best. With the transitions between bands, the lowest plasmon lies at 10.59 eV, where that polarisation's ε₁ rises through zero and ε₂, with the free electrons' part, is 0.52.", "For light polarised along b, the ε₂ of the transitions between bands is already over 1 at 0.3 eV, the lowest energy that is looked at, so no onset is given. A clear window, in which it stays under 1 just above the plasmon, is looked for only where the plasmon lies under 5 eV.", "At 633 nm, by axis, ε is −6.3 + 6.8i along a, −13 + 6.0i along b and −7.6 + 13i along c. Depending on the polarisation, it reflects 62% along a, 81% along b and 61% along c, a contrast of 20 points.", "The absorption of a small sphere of it in water has no strong, clear peak between 0.5 and 5 eV, but rises to 91 μm² per μm³ by 5 eV. The sphere's plasmon needs ε₁ near −3.5 and a small ε₂.", "From 4.61 eV to 4.95 eV, ε₁ is negative for one polarisation and positive for another. But to count as hyperbolic it has to be larger in size than ε₂ in both, and no such range is 0.05 eV wide. Within that stretch it comes nearest at 4.80 eV, where ε is 0.23 + 3.8i along a, −0.66 + 3.1i along b and −1.5 + 2.6i along c."]}, "run_times": {"this_property": ["r²SCAN single point with independent-particle optics (8 atoms, 280 k-points, 75 empty bands): 51 min on 4 vCPUs (AMD EPYC)."]}}